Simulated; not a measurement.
{"formula": "CaPuO2Br", "space_group": "P2_1/m", "property": "altermagnetism and spin splitting", "method": {"name": "r²SCAN+U (U = 1 eV on Pu)", "program": "dft", "known_error": "Its classing of a given order agreed with a second analysis for all 137 antiferromagnets in our tests, so it is as sure as the calculated order and structure."}, "notes": ["The values leave out spin–orbit coupling.", "The remaining notes are on the crystal's structure and ground state.", "The moments on plutonium are the spins alone, without the orbital moment, which opposes the spin and is usually as large or larger. The real moments on plutonium, and their order, may be quite different, or they may vanish. With five 5f electrons plutonium's real moment is about 1 μB at most, and with six it is zero, so a larger spin here doesn't mean a larger real moment.", "With spin–orbit coupling a gap in r²SCAN+U is usually too narrow, so it needn't be nearer the real one than the gap without.", "r²SCAN+U can choose the wrong magnetic order, or give one to a crystal that really has none."], "caution": "The crystal's structure or ground state is in some doubt; see the notes after the results.", "structure": {"cell": {"a": 6.693, "b": 4.216, "c": 7.87, "beta": 103.9}, "sites": [["Ca", "2e", 0.1403, 0.25, 0.4044], ["Pu", "2e", 0.1702, 0.25, 0.9069], ["O", "2e", 0.9684, 0.25, 0.1069], ["O", "2e", 0.9923, 0.25, 0.6359], ["Br", "2e", 0.5272, 0.25, 0.2589]], "relaxed_in": "r²SCAN+U (U = 1 eV on Pu)", "starting_structure": "a calculated one from the Open Quantum Materials Database"}, "values": {"is_altermagnet": false, "largest_spin_moment_within_a_sphere_μB": 4.19, "best_other_order_less_best_altermagnet_meV_per_magnetic_atom": -7.5}, "ground_state": {"method": "r²SCAN+U", "program": "dft", "energy_above_hull_meV_per_atom": 21, "magnetic_order": "antiferromagnetic"}, "notes_on_the_results": {"notes": ["In the calculated order, spins are parallel out to 4.22 Å, and opposed in all of the Pu–Pu pairs at 4.79 Å and in all at 6.61 Å. The real crystal's pattern can be another.", "It isn't an altermagnet, since a translation takes one spin's atoms to the other's, which makes the two spins' bands the same at every k-point. Of the orders that were searched, the best altermagnet lies 7.5 meV per Pu higher. That compares the best order of each sort on the structure and k-points of the search's rougher runs, and so leaves out what each gains by relaxing.", "The remaining notes are on the crystal's structure and ground state.", "An order of the f orbitals shifts atoms by up to 0.05 Å, which is averaged out in the structure that is given."]}}